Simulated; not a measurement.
{"formula": "Ba2Zr3O8", "space_group": "C2/m", "property": "band gap under pressure", "method": {"name": "r²SCAN, from cells of slightly less and more volume with the shape and atoms relaxed, at 0 K", "program": "dft", "known_error": "In our tests of r²SCAN on nine mostly stiff crystals without moments, the gap's dE/d ln V was on average 1.0 eV from the measured one and its dE/dP 7 meV per GPa, though a soft crystal's error per GPa can be many times that."}, "notes": ["The remaining notes are on the crystal's structure and ground state.", "The gap in r²SCAN is typically 20 to 30% too narrow, by our tests."], "caution": "Some of these results are doubtful; see the notes after them.", "values": {"gap_slope_with_pressure_meV_per_GPa": 0.5, "gap_slope_with_log_volume_eV": -0.06, "least_direct_gap_slope_with_log_volume_eV": -0.84, "hydrostatic_bulk_modulus_GPa": 105}, "structure": {"cell": {"a": 12.541, "b": 6.629, "c": 5.563, "beta": 110.55}, "sites": [["Ba", "4i", 0.2814, 0, 0.8352], ["Zr", "2a", 0, 0, 0], ["Zr", "4h", 0, 0.2618, 0.5], ["O", "4i", 0.0912, 0, 0.4027], ["O", "4i", 0.3992, 0, 0.5273], ["O", "8j", 0.0957, 0.2146, 0.8858]], "relaxed_in": "r²SCAN", "starting_structure": "a guess, made by putting other elements into a known structure and scaling its cell"}, "ground_state": {"method": "r²SCAN", "program": "dft", "energy_above_hull_meV_per_atom": 91, "band_gap_eV": 4.4, "magnetic_order": "none"}, "notes_on_the_results": {"notes": ["With 2% less and more volume (steps of 0.02 in ln V), and the shape and atoms relaxed, the pressure changes by +2.19 and −2.02 GPa, which is a bulk modulus of 105 GPa. Each 1% of volume changes a by 0.52%, b by 0.26% and c by 0.22%, and the angles too.", "The r²SCAN gap changes by 0 meV when squeezed and by −3 meV when stretched, so dE/d ln V is −0.06 eV and dE/dP is 0.5 meV per GPa. The two sides differ, so that slope is rough.", "The least direct gap changes by +14 meV when squeezed and by −20 meV when stretched, so its dE/d ln V is −0.84 eV and its dE/dP is 8.0 meV per GPa.", "A slope of under 1 eV in the volume is within the method's error, so even its sign is unsure."]}, "run_times": {"this_property": ["r²SCAN relaxation in a fixed cell, 7 runs (13 atoms, 189 k-points): from 10 s (2 steps) to 19 s (5 steps) on 16 vCPUs (AMD EPYC), summing to 1.7 min.", "r²SCAN single point with band energies, 3 runs (13 atoms, 48 k-points, bands at 62 k-points): 15 to 22 s each on 4 vCPUs (AMD EPYC), summing to 56 s.", "Together these used 31 vCPU-minutes."]}}